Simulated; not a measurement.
{"formula": "Cs4UGe8O20", "space_group": "P2_1/c", "property": "relaxed structure and formation energy", "method": {"name": "r²SCAN+U (U = 1 eV on uranium)", "program": "dft", "known_error": "On oxides and halides of Ce and uranium in our tests, it missed measured formation enthalpies by 0.04 eV per atom on average."}, "notes": ["A learned potential took the relaxation's first steps, and DFT finished it. No distortion of lower symmetry was looked for, except any that an order of spins or orbitals brings, so the crystal may be unstable against one.", "The values with spin–orbit coupling rest on a further run, with no atom moved and the spins started along c. All the others leave it out.", "The hull is built from a list of measured and predicted phases of these elements, in the same method. Most of those were relaxed by a learned potential and then loosely by DFT, which in a few left the potential's cell as it was.", "The energies of the metals with a U, and of O₂, F₂ and Cl₂, each have a shift that is fitted to measured formation enthalpies.", "A label such as Cs1 counts that element's sites, in the structure's order.", "The formation energy is relative to bcc Cs, uranium's fitted energy, diamond Ge and O₂'s fitted energy.", "Our list of phases has no other structure of this formula, so none was compared.", "The moments on uranium are the spins alone, without the orbital moment, which opposes the spin and is usually as large or larger. The real moments on uranium, and their order, may be quite different, or they may vanish.", "Uranium has no stable isotope, so this crystal is radioactive.", "The formation energy isn't corrected for spin–orbit coupling.", "In our tests on UO₂, CeO₂ and CeF₃, the gap in r²SCAN+U was about 1 to 3 eV too narrow (against the measured gaps in Chen and Kaltsoyannis, J. Phys. Chem. C 126, 11426, 2022; Lukens et al., Chemical Science, 2023; and Itoh et al., Journal of Luminescence, 2009).", "With spin–orbit coupling a gap in r²SCAN+U is usually too narrow, so it needn't be nearer the real one than the gap without.", "r²SCAN+U can choose the wrong magnetic order, or give one to a crystal that really has none."], "caution": "Some of these results are doubtful; see the notes after them.", "structure": {"cell": {"a": 7.483, "b": 12.467, "c": 14.342, "beta": 121.3}, "sites": [["Cs", "4e", 0.3079, 0.0581, 0.8223], ["Cs", "4e", 0.335, 0.0776, 0.3309], ["U", "2a", 0, 0, 0], ["Ge", "4e", 0.036, 0.608, 0.003], ["Ge", "4e", 0.2057, 0.7297, 0.4012], ["Ge", "4e", 0.2457, 0.7235, 0.6956], ["Ge", "4e", 0.3568, 0.2372, 0.0743], ["O", "4e", 0.0669, 0.6531, 0.8913], ["O", "4e", 0.1357, 0.6106, 0.4335], ["O", "4e", 0.1436, 0.1878, 0.478], ["O", "4e", 0.1297, 0.5991, 0.6527], ["O", "4e", 0.1467, 0.7041, 0.2656], ["O", "4e", 0.1661, 0.0056, 0.5873], ["O", "4e", 0.2583, 0.6994, 0.0984], ["O", "4e", 0.2979, 0.1051, 0.0817], ["O", "4e", 0.479, 0.7505, 0.981], ["O", "4e", 0.4841, 0.1996, 0.7035]], "relaxed_in": "r²SCAN+U (U = 1 eV on uranium)", "before_relaxation": {"source": "a measured one from the Crystallography Open Database", "space_group": "P2_1/c", "cell": {"a": 7.432, "b": 12.378, "c": 14.301, "beta": 121.18}, "sites": [["Cs", "4e", 0.3091, 0.0594, 0.8221], ["Cs", "4e", 0.3332, 0.0762, 0.3337], ["U", "2a", 0, 0, 0], ["Ge", "4e", 0.0363, 0.6085, 0.0028], ["Ge", "4e", 0.203, 0.7294, 0.3993], ["Ge", "4e", 0.2502, 0.7232, 0.6958], ["Ge", "4e", 0.3559, 0.2355, 0.0733], ["O", "4e", 0.0657, 0.6526, 0.8908], ["O", "4e", 0.1312, 0.6102, 0.43], ["O", "4e", 0.1425, 0.1889, 0.4784], ["O", "4e", 0.143, 0.5958, 0.6549], ["O", "4e", 0.1448, 0.7062, 0.2636], ["O", "4e", 0.1664, 0.0056, 0.5862], ["O", "4e", 0.2593, 0.6997, 0.0975], ["O", "4e", 0.2975, 0.1022, 0.0757], ["O", "4e", 0.4753, 0.7496, 0.9788], ["O", "4e", 0.4788, 0.2048, 0.7033]]}}, "values": {"formation_energy_eV_per_atom": -2.164, "energy_above_hull_meV_per_atom": 0, "band_gap_eV": 1.52, "gap_is_direct": true, "least_direct_gap_eV": 1.52, "density_g_per_cm3": 4.85, "volume_Å3_per_atom": 17.32, "magnetic_order": "ferromagnetic", "kind_of_order_is_decided_in_this_method": false, "net_moment_μB_per_formula_unit": 2.0, "band_gap_with_spin_orbit_eV": 1.35, "dimensions_of_bonding": 3, "is_polar": false, "nearest_neighbours_Å": {"Ge–O": 1.72, "U–O": 2.2, "Cs–O": 3.03}, "neighbours": {"Cs1": "10 O at 3.03 to 3.86 Å [3 more O at 4.07 to 4.18 Å]", "Cs2": "11 O at 3.06 to 3.85 Å [1 more O at 4.27 Å]", "U": "6 O (2 at 2.20, 2 at 2.25 and 2 at 2.31 Å) [UO₆ octahedron]", "Ge1": "5 O at 1.79 to 1.89 Å [GeO₅ trigonal bipyramid]", "Ge2, Ge3 and Ge4": "4 O at 1.72 to 1.80 Å [GeO₄ tetrahedron, angles 99 to 119°]", "O1": "2 Ge at 1.75 and 1.82 Å (122° apart) and 2 Cs at 3.12 and 3.85 Å", "O2 and O8": "1 Ge at 1.72 Å, 1 U at 2.20 to 2.31 Å and 3 Cs at 3.24 to 3.86 Å", "O3 and O7": "2 Ge at 1.74 to 1.89 Å (121 to 129° apart) and 1 Cs at 3.06 to 3.39 Å", "O4": "1 Ge at 1.73 Å, 1 U at 2.25 Å and 2 Cs at 3.11 and 3.51 Å", "O5 and O9": "2 Ge at 1.77 to 1.79 Å (122 to 126° apart) and 2 Cs at 3.16 to 3.49 Å", "O6": "2 Ge at 1.79 and 1.89 Å (96° apart) and 2 Cs at 3.03 and 3.44 Å", "O10": "2 Ge at 1.77 and 1.80 Å (123° apart) and 3 Cs (1 at 3.18, 1 at 3.80 and 1 at 3.84 Å)"}, "shortest_distances_of_other_pairs_Å": {"Ge–Ge": 2.74, "U–Ge": 3.7, "Cs–Ge": 3.95}, "lowest_mixture_of_other_formulas": [{"formula": "Cs2Ge4O9", "space_group": "P6_3/m", "share_of_atoms": 0.909, "formation_energy_eV_per_atom": -1.983, "structure_is_by_analogy": true}, {"formula": "UO2", "space_group": "Cmce", "share_of_atoms": 0.091, "formation_energy_eV_per_atom": -3.696, "structure_is_from": "our own calculations"}], "energy_above_that_mixture_meV_per_atom": -26}, "measured": ["Measured at an unlisted temperature: a = 7.432 Å, b = 12.378 Å, c = 14.301 Å and β = 121.18° (Nguyen and Lii, Inorganic Chemistry, 2011; COD 4326584). The relaxed volume is 1.6% larger. In the measured cell, the relaxed fractional coordinates put every atom within 0.10 Å of its measured place.", "Measured: volume 17.05 Å³/atom (296 K, diffraction)."], "notes_on_the_results": {"notes": ["Through its 6 O, U shares corners with 6 Ge. Through its 5 O, Ge1 shares an edge with 1 Ge, and corners with 3 Ge (Ge–O–Ge 121 to 129°). Through their 4 O, Ge2 to Ge4 each share corners with 1 U and 3 Ge (Ge–O–Ge 121 to 129°). That count leaves out Cs.", "The relaxed crystal is itself among the listed phases, one from the Materials Project, and the Materials Project or the COD lists a sample in its space group.", "The magnetic order is undecided, since the lowest states are too close to rank with confidence. The spins lie 7.5 Å or more apart and hardly couple, so they would be paramagnetic at all but the lowest temperatures.", "Occupations of the f shells' natural orbitals, out of 1 for each spin, with U = 1 eV on uranium: U, majority 1.00, 0.99, 0.14, 0.12, 0.06, 0.05, 0.04 and minority 0.10, 0.09, 0.07, 0.05, 0.04, 0.03, 0.00. These 5f orbitals are found without spin–orbit coupling, which would mix them, so the real states are combinations of them.", "The electrons with a U may settle in several states, and this is the lowest that a search found in this cell.", "The band gap is direct, at Γ. Both edges of the gap belong to the majority spin.", "Its band edges weren't searched for again with spin–orbit coupling, so its gap with that may be too wide."]}, "run_times": {"relaxation_and_ground_state": ["The learned potential PET-OMat, first guess at the structure, which DFT may not use (66 atoms): 23 s on 4 vCPUs (AMD EPYC).", "r²SCAN+U single point, 14 runs: from 16 s (66 atoms, 6 k-points, light settings) to 19 min (66 atoms, 45 k-points, spin-polarised) on 16 vCPUs, summing to 59 min.", "r²SCAN+U search for the lowest filling of the orbitals, 2 runs (66 atoms, 2 k-points, spin-polarised, light settings): 4.4 to 4.5 min each on 4 vCPUs (Intel Xeon).", "r²SCAN+U relaxation (66 atoms, 16 k-points, spin-polarised, 10 steps): 21 min on 16 vCPUs (AMD EPYC).", "r²SCAN+U single point with band energies (66 atoms, 45 k-points, bands at 57 k-points, spin-polarised): 11 min on 32 vCPUs (Intel Xeon).", "r²SCAN+U single point with band energies, 2 runs (66 atoms, spin-polarised): 3.9 min (45 k-points, bands at 5 k-points) and 3.9 min (6 k-points, bands at 13 k-points) on 16 vCPUs.", "r²SCAN+U+SOC single point with band energies (66 atoms, 6 k-points, bands at 13 k-points): 27 min on 32 vCPUs (Intel Xeon).", "Together these used 44 vCPU-hours."]}}